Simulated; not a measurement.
{"formula": "TiRuIrGa", "space_group": "F-43m", "property": "piezoelectric response", "method": {"name": "r²SCAN, from the Berry phases and stresses of strained cells, the Born charges and the vibrations at Γ, at 0 K", "program": "dft", "known_error": "In our tests of r²SCAN on three crystals like wurtzite, d₃₃ was 2 to 20% from the measured one, and a soft crystal's coefficients, or those whose electrons' and atoms' parts largely cancel, can be much further off."}, "notes": ["The values leave out spin–orbit coupling.", "The remaining notes are on the crystal's structure and ground state.", "The ground state's two gaps alone don't show whether spin–orbit coupling has inverted the bands.", "In an intermetallic compound, boride, carbide or silicide of a transition metal, the gap in r²SCAN can be too wide as well as too narrow."], "caution": "Some of these results are doubtful; see the notes after them.", "structure": {"cell": {"a": 6.073}, "sites": [["Ti", "4a", 0, 0, 0], ["Ru", "4c", 0.25, 0.25, 0.25], ["Ir", "4d", 0.75, 0.75, 0.75], ["Ga", "4b", 0.5, 0.5, 0.5]], "relaxed_in": "r²SCAN", "starting_structure": "a calculated one from the Open Quantum Materials Database"}, "values": {"largest_longitudinal_e_C_per_m2": null, "largest_longitudinal_d_pC_per_N": null, "largest_shear_d_pC_per_N": null, "size_of_hydrostatic_d_pC_per_N": null, "largest_longitudinal_g_mV_m_per_N": null, "largest_thickness_coupling_k2_percent": null, "largest_shear_thickness_coupling_k2_percent": null, "largest_clamped_film_e31f_C_per_m2": null, "largest_harvesting_figure_GPa": null, "e_C_per_m2": null, "d_pC_per_N": null}, "ground_state": {"method": "r²SCAN", "program": "dft", "energy_above_hull_meV_per_atom": 0, "magnetic_order": "none"}, "notes_on_the_results": {"notes": ["No reliable coefficients were found. A strained cell's Berry phase couldn't be found, as happens where a gap nearly closes.", "Its numbers would have been too unsure to count in any case. In r²SCAN the gap is only 0.06 eV, under our limit of 0.1 eV, below which the response to a field may not be converged."]}, "run_times": {"this_property": ["r²SCAN DFPT Γ-point phonons, permittivity and Born charges with their ground state (4 atoms, 9×9×9 k-mesh, 22×22×22 k-mesh for the density and further k-points of its own for the field's response): 2.2 min on 4 vCPUs (AMD EPYC).", "r²SCAN single point with Berry-phase polarisation (4 atoms, 11×11×11 k-mesh): 25 s on 4 vCPUs (AMD EPYC).", "r²SCAN single point with Berry-phase polarisation, stopped by an error, 2 runs (4 atoms, 11×11×11 k-mesh): 12 s each on 16 vCPUs (AMD EPYC).", "Together these used 17 vCPU-minutes."]}}